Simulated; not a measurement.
{"subject": "Segregation of C in place of Si to the coincidence interface of tetragonal MoSi2(110) with two sheets of graphene", "series": ["Guests in place of Si at the coincidence interface of tetragonal MoSi2(110) with two sheets of graphene, in which the guest changes", "C in place of Si at the interfaces of MoSi2 (C11b), in which the other material or the faces that meet changes"], "method": "Plane-wave PAW r²SCAN+rVV10, at a cutoff of 450 eV, with no spin–orbit coupling, zero-point energy or entropy. The periodic cell has 124 sites and one guest for every 0.71 nm² of the interface, 9.0 Å from its images. Its size is fixed, and its second interface, whose atoms are held, is 14.6 Å away across the MoSi2. The learned potential PET-MAD proposed forms at the interface from 101 starts. r²SCAN+rVV10 relaxed 9 of those forms, mostly the likeliest to be lowest. The perfect crystal, in a cell of 81 sites, was searched likewise. Throughout, the perfect crystal included, the guest replaces one Si atom. It may prefer another sort of site, which isn't compared here. A guest beside a vacancy wasn't tried, and a large one may lie lower there. Nor was it tried on the sites of the C or inside that, where it may lie lower. Relaxations ran to 0.015 eV/Å, looser than the program's default, on 6 k-points with a Gaussian smearing of 0.25 eV. Each energy is a single point on 36 k-points, at a smearing of 0.15 eV, with a search for lower electronic states, extrapolated to no smearing. In those the program solves a few k-points and interpolates to the rest, which isn't its default, and the search's trials take a coarser mesh. The other cells' meshes are about as dense. The other methods are such single points on r²SCAN+rVV10's lowest structures, scaled to their own volume of MoSi2: rev-vdW-DF2 (390 eV, lengths × 1.0065) and RPBE+D4 (390 eV, lengths × 0.9919). Neighbours are an element's atoms up to 1.25 times as far as its nearest. A segregation energy is a form's energy less that of the guest's lowest form in the perfect crystal, so a negative one means that the interface binds it. The perfect crystal's lowest form was also relaxed in r²SCAN in a cell of 432 sites. That changes its lowest energy by -0.02 eV in r²SCAN, -0.01 eV in RPBE and -0.02 eV in rev-vdW-DF2, and the segregation energies count from there. r²SCAN+rVV10 takes r²SCAN's change. RPBE+D4 takes RPBE's change. Whether the guest would dissolve or precipitate isn't tested.", "known_errors": "In our tests on 6 cases at interfaces, twice the area moved the lowest segregation energy by 0.04 eV on average (8% of the mean size, and at most 0.11 eV), and the change in the work of separation by 0.07 eV on average (8% of the mean size, and at most 0.18 eV). Harder searches on other potentials found a form over 0.05 eV lower, in the bulk or at the interface, in none of 20 random cases, and on the faces in 4 of 20. None of those tests had a compound wire or SiO2. In MoSi2 and WSi2 a defect's energy can converge slowly with the cell's size. So a weak binding's sign may differ at a lower coverage. ", "lab_check": "Too few measurements could be compared to pass or fail our segregation energies at interfaces. Against the only one, a loosely measured enthalpy at Al's interface with Al₂O₃, r²SCAN bound the guest too weakly, by 57% of the measured size.", "clean_interface": {"method": "r²SCAN+rVV10", "surface_cells_of_wire_and_partner": [4, 13], "angle_between_their_shortest_lattice_vectors_deg": 13.9, "wire_strain_percent": 0, "partner_principal_strains_percent": [2.1, 1.8], "wire_thickness_A": 14.6, "partner_thickness_A": 6.7, "wire_atoms_in_a_full_layer": 12, "wire_atoms_added_at_the_interface": 0, "wires_outer_layers": [{"atoms": 12, "spacing_from_the_partners_first_layer_A": 3.38}], "pairs_across_the_interface": {"Mo-C": {"shortest_A": 3.4}, "Si-C": {"shortest_A": 3.37}}, "work_of_separation_J_m2": 0.48, "work_of_parting_one_layer_within_the_wire_J_m2": 4.67, "found_by": "learned potentials' searches over translations and the number of the wire's formula units, with the lowest forms relaxed in r²SCAN+rVV10. The orientation and termination were chosen, and the interface was kept sharp."}, "in_the_perfect_crystal": [{"form": "in place of Si", "r²SCAN+rVV10": {"site_without_the_guest": {"neighbours": "9 Si at a mean 2.87 Å and 5 Mo at a mean 2.60 Å", "Voronoi_volume_A3": 13.3}, "guest_off_that_site_A": 0.54, "guest_to_neighbours_A": {"Si": [2.08], "Mo": [2.32, 2.32, 2.32, 2.33]}, "guest_Voronoi_volume_A3": 12.5, "largest_move_of_the_host_A": 0.06, "guest_Bader_charge_e": -1.26}}], "at_the_interface": [{"form": "in place of Si, 1.7 Å from the plane", "such_places_per_nm2": 1.42, "r²SCAN+rVV10": {"site_without_the_guest": {"neighbours": "6 Si at a mean 2.79 Å, 4 Mo at a mean 2.60 Å and 8 C at a mean 3.82 Å", "Voronoi_volume_A3": 16.2}, "guest_off_that_site_A": 0.98, "guest_to_neighbours_A": {"Si": [1.85], "Mo": [2.12, 2.13, 2.25]}, "guest_Voronoi_volume_A3": 14.9, "largest_move_of_the_host_A": 0.29, "guest_Bader_charge_e": -1.67, "segregation_energy_eV": -1.54}}, {"form": "in place of Si, 1.7 Å from the plane", "such_places_per_nm2": 1.42, "r²SCAN+rVV10": {"site_without_the_guest": {"neighbours": "6 Si at a mean 2.79 Å, 4 Mo at a mean 2.60 Å and 8 C at a mean 3.83 Å", "Voronoi_volume_A3": 16.2}, "guest_off_that_site_A": 0.98, "guest_to_neighbours_A": {"Si": [1.85], "Mo": [2.12, 2.13, 2.25]}, "guest_Voronoi_volume_A3": 14.9, "largest_move_of_the_host_A": 0.29, "guest_Bader_charge_e": -1.67, "segregation_energy_eV": -1.51}}, {"form": "in place of Si, 1.7 Å from the plane", "such_places_per_nm2": 1.42, "r²SCAN+rVV10": {"site_without_the_guest": {"neighbours": "4 Si at a mean 2.61 Å, 4 Mo at a mean 2.60 Å and 8 C at a mean 3.82 Å", "Voronoi_volume_A3": 16.2}, "guest_off_that_site_A": 0.96, "guest_to_neighbours_A": {"Si": [1.85], "Mo": [2.13, 2.13, 2.25]}, "guest_Voronoi_volume_A3": 14.9, "largest_move_of_the_host_A": 0.29, "guest_Bader_charge_e": -1.67, "segregation_energy_eV": -1.51}}, {"form": "in place of Si, 1.7 Å from the plane", "such_places_per_nm2": 1.42, "r²SCAN+rVV10": {"site_without_the_guest": {"neighbours": "6 Si at a mean 2.79 Å and 4 Mo at a mean 2.60 Å", "Voronoi_volume_A3": 16.2}, "guest_off_that_site_A": 0.97, "guest_to_neighbours_A": {"Si": [1.85], "Mo": [2.12, 2.14, 2.25]}, "guest_Voronoi_volume_A3": 14.9, "largest_move_of_the_host_A": 0.28, "guest_Bader_charge_e": -1.67, "segregation_energy_eV": -1.51}}, {"form": "in place of Si, 1.7 Å from the plane", "such_places_per_nm2": 1.42, "r²SCAN+rVV10": {"site_without_the_guest": {"neighbours": "4 Si at a mean 2.61 Å, 4 Mo at a mean 2.60 Å and 7 C at a mean 3.80 Å", "Voronoi_volume_A3": 16.2}, "guest_off_that_site_A": 0.97, "guest_to_neighbours_A": {"Si": [1.85], "Mo": [2.13, 2.13, 2.25]}, "guest_Voronoi_volume_A3": 14.9, "largest_move_of_the_host_A": 0.29, "guest_Bader_charge_e": -1.67, "segregation_energy_eV": -1.51}}, {"form": "in place of Si, 1.7 Å from the plane", "such_places_per_nm2": 1.42, "r²SCAN+rVV10": {"site_without_the_guest": {"neighbours": "4 Si at a mean 2.60 Å, 4 Mo at a mean 2.60 Å and 8 C at a mean 3.85 Å", "Voronoi_volume_A3": 16.2}, "guest_off_that_site_A": 0.98, "guest_to_neighbours_A": {"Si": [1.85], "Mo": [2.13, 2.13, 2.25]}, "guest_Voronoi_volume_A3": 14.9, "largest_move_of_the_host_A": 0.3, "guest_Bader_charge_e": -1.67, "segregation_energy_eV": -1.51}}, {"form": "in place of Si, 3.9 Å from the plane (the tightest site)", "such_places_per_nm2": 1.42, "r²SCAN+rVV10": {"site_without_the_guest": {"neighbours": "5 Mo at a mean 2.59 Å and 7 Si at a mean 2.77 Å", "Voronoi_volume_A3": 13.2}, "guest_off_that_site_A": 0.75, "guest_to_neighbours_A": {"Si": [1.98], "Mo": [2.02, 2.24, 2.31, 2.31]}, "guest_Voronoi_volume_A3": 12.0, "largest_move_of_the_host_A": 0.24, "guest_Bader_charge_e": -1.44, "segregation_energy_eV": -0.3}}], "lowest_form": {"segregation_energy_eV": {"r²SCAN+rVV10": -1.54, "rev-vdW-DF2": -1.41, "RPBE+D4": -1.47}, "agreement": "The methods agree on the sign. In r²SCAN+rVV10, rev-vdW-DF2 and RPBE+D4 the interface binds the guest. They span 0.13 eV, or 8% of the largest."}, "cohesion": {"method": "The cell is parted between its two materials by 13 Å of vacuum, with a dipole correction, and relaxed. The change in the work of separation is the guest's energy on the faces less that in its lowest form at the interface (Rice and Wang's measure), so a positive one strengthens it and a negative one embrittles it. This is ideal brittle parting, with no plasticity, and it matters only as far as the guest gathers there. r²SCAN+rVV10 relaxed 3 of the potential's forms on the faces. The two materials stay joined at the cell's second interface.", "lab_check": "This sort missed its lab check, of the sign of a guest's effect on adhesion. With the guest in the lowest form that counted on either face, r²SCAN (in some cases r²SCAN+rVV10) had the right sign in 12 of 13 cases where it lowers a measured adhesion, and in 6 of 11 where it raises one (3 of 11 before we found values on oxides' faces unsound, and stopped counting them). With the guest kept on the wire's face those were 9 of 13 and 9 of 11. Most of the measurements are loose, and a bare face can be far more reactive than a real one.", "with_the_guest_on_the_face_of_the_wire": {"form": "in place of Si, in the outermost plane of the face of MoSi2", "r²SCAN+rVV10": {"site_without_the_guest": {"neighbours": "4 Si at a mean 2.60 Å and 4 Mo at a mean 2.60 Å"}, "guest_off_that_site_A": 0.97, "guest_to_neighbours_A": {"Si": [1.86], "Mo": [2.12, 2.12, 2.25]}, "largest_move_of_the_host_A": 0.3, "guest_Bader_charge_e": -1.69, "change_in_work_function_eV": 0.1, "segregation_energy_eV": -1.5}, "change_in_work_of_separation_eV_per_guest": {"r²SCAN+rVV10": 0.05, "rev-vdW-DF2": 0.02, "RPBE+D4": -0.01}, "at_this_coverage": {"r²SCAN+rVV10": {"J_m2": 0.01, "percent_of_the_clean_work": 2.4}}, "agreement": "In r²SCAN+rVV10, rev-vdW-DF2 and RPBE+D4 the value is within 0.05 eV of zero."}, "with_the_guest_on_the_face_of_the_other_material": "No form there counted, so there's no value, though that parting may be the easier one."}, "structure": {"about": "The lowest form at the interface, relaxed in r²SCAN+rVV10, in Å, from the guest outwards. The interface is normal to z.", "cell": [[9.019, 0.0, 0.0], [4.488, 7.823, 0.0], [0.143, -0.216, 21.327]], "atoms": "C 0.00 0.00 0.00; Si -1.60 -0.94 0.01; Mo -1.29 1.68 -0.08; Mo 0.82 -1.97 -0.07; Mo -0.26 -0.15 -2.23; Si 2.02 1.18 -2.14; Si 3.14 -0.73 0.03; Si 0.93 3.11 0.02; Si 2.00 -1.43 -2.20; Si -0.25 2.45 -2.21; C -0.79 -0.62 3.36; Si -0.24 -2.75 -2.21; Si -2.51 1.16 -2.22; C 0.60 -1.02 3.35; C -1.14 0.78 3.36; Si -2.54 -1.47 -2.25; Mo 3.21 1.87 -0.01; Si -1.42 -3.43 0.03; Si -3.68 0.48 0.01; C 1.64 -0.02 3.36; C -0.10 1.78 3.36; C 1.29 1.38 3.36; C -1.82 -1.63 3.37; C 0.95 -2.43 3.34; Mo -3.71 -2.13 -0.07; C -2.53 1.18 3.37; C 3.03 -0.42 3.37; Si 0.87 0.51 -4.47; C -0.45 3.19 3.38; C 2.33 2.39 3.35; Si -1.38 -0.79 -4.48; C -1.47 -3.03 3.37; C -0.09 -3.43 3.36; C -3.21 -1.22 3.36; Mo 4.27 -0.15 -2.26; Mo 1.99 3.78 -2.26; C -3.56 0.18 3.37; C 2.34 -2.83 3.37; Mo 0.88 -2.10 -4.49; Mo -1.39 1.81 -4.49; C 3.38 -1.82 3.37; C -2.88 2.59 3.38; C -1.84 3.59 3.38; C 4.07 0.58 3.37; Si 4.25 2.46 -2.20; C 3.72 1.99 3.34; C 1.98 3.79 3.38; Si 3.13 -0.79 -4.49; Si 0.87 3.12 -4.49; Mo 3.12 1.81 -4.48; Si -1.38 -3.41 -4.49; Si -3.65 0.51 -4.49; C -4.25 -2.23 3.36; Si -4.76 -2.75 -2.23; Mo -3.64 -2.10 -4.50; Si 5.42 3.15 0.03; C -3.90 -3.63 3.37; C 4.76 2.99 3.36; Mo -0.26 -0.14 -6.75; C 0.27 0.42 6.73; C -0.77 -0.59 6.73; Si -5.96 -3.45 0.02; C 1.65 0.02 6.72; C -0.09 1.82 6.72; C -0.42 -1.99 6.70; C -2.16 -0.18 6.71; Si 2.00 1.16 -6.74; C 2.00 -1.39 6.71; C 0.97 -2.39 6.70; Si 2.00 -1.45 -6.75; Si -0.27 2.46 -6.75; C -1.48 2.22 6.72; C -2.51 1.22 6.71; Si -0.24 -2.75 -6.75; Si -2.51 1.17 -6.75; C 2.69 1.02 6.71; Si -2.51 -1.45 -6.75; C 0.95 2.83 6.71; C -1.46 -2.99 6.70; C 2.34 2.42 6.71; C -3.20 -1.19 6.71; Si 5.38 3.12 -4.49; C -2.85 -2.59 6.70; C 3.39 -1.79 6.72; C 1.32 -3.79 6.72; Mo 6.50 3.77 -2.24; C -1.83 3.63 6.74; C 4.08 0.62 6.73; Mo 4.25 -0.14 -6.75; Mo 1.99 3.77 -6.75; Si -5.89 -3.41 -4.49; C -4.59 -0.78 6.74; C 3.38 3.43 6.71; Si 4.24 2.46 -6.74; C -3.89 -3.59 6.71; C 5.12 1.62 6.71; Si -4.75 -2.75 -6.75; C 4.77 3.02 6.71; Si 0.85 0.50 -9.03; C -5.27 -3.19 6.72; Si -1.37 -0.78 -9.03; Mo 0.88 -2.10 -8.99; Mo -1.39 1.82 -8.99; Si 0.88 3.13 -9.03; Si 3.14 -0.79 -9.03; Mo 3.12 1.81 -8.99; Si -1.39 -3.41 -9.03; Si -3.66 0.50 -9.03; Mo -3.63 -2.10 -8.99; Mo 6.50 3.77 -6.75; Mo -0.12 -0.35 10.13; Si -0.15 2.24 10.08; Si 2.17 0.96 10.08; Si -2.35 0.97 10.07; Si 2.11 -1.67 10.06; Si -2.39 -1.68 10.08; Si -0.08 -2.95 10.09; Mo 2.14 3.55 10.14; Si 5.39 3.13 -9.03; Mo 4.40 -0.36 10.13; Si 4.36 2.23 10.08; Si -5.90 -3.41 -9.03; Si -4.59 -2.95 10.08; Mo 6.64 3.56 10.13"}, "run_times": ["r²SCAN+rVV10 stresses of the perfect crystal, for its lattice, in the DFT code (3 atoms): 45 s on 16 vCPUs (AMD EPYC).", "relaxations with the learned potential PET-MAD, which propose the guest's sites, 3 runs (81 to 124 atoms): 58 to 264 s each on 16 vCPUs (AMD EPYC).", "r²SCAN+rVV10 relaxation, 21 runs (81 to 124 atoms): 80 to 1,962 s each on 8 vCPUs (AMD EPYC, Intel Xeon).", "r²SCAN+rVV10 single point, with a search for lower electronic states, in the DFT code, 10 runs (81 to 124 atoms): 321 to 1,107 s each on 8 vCPUs (AMD EPYC, Intel Xeon).", "rev-vdW-DF2 stresses of the perfect crystal, for its lattice, in the DFT code (3 atoms): 36 s on 16 vCPUs (Intel Xeon).", "rev-vdW-DF2 single point, with a search for lower electronic states, in the DFT code, 8 runs (81 to 124 atoms): 114 to 452 s each on 8 vCPUs (AMD EPYC, Intel Xeon).", "RPBE+D4 stresses of the perfect crystal, for its lattice, in the DFT code (3 atoms): 41 s on 16 vCPUs (AMD EPYC).", "RPBE+D4 single point, with a search for lower electronic states, in the DFT code, 6 runs (81 to 124 atoms): 183 to 525 s each on 8 vCPUs (AMD EPYC, Intel Xeon).", "r²SCAN+rVV10 single point, with a search for lower electronic states, in the DFT code (124 atoms): 36 s on one H200.", "r²SCAN+rVV10 single point, with a search for lower electronic states, in the DFT code (124 atoms): 382 s on 16 vCPUs (AMD EPYC).", "r²SCAN relaxation (81 atoms): 51 s on 8 vCPUs (AMD EPYC).", "r²SCAN single point, with a search for lower electronic states, in the DFT code, 2 runs (81 atoms): 231 to 272 s each on 8 vCPUs (AMD EPYC).", "PBEsol stresses of the perfect crystal, for its lattice, in the DFT code (3 atoms): 20 s on 16 vCPUs (AMD EPYC).", "PBEsol single point, with a search for lower electronic states, in the DFT code, 2 runs (81 atoms): 141 to 161 s each on 8 vCPUs (AMD EPYC).", "RPBE stresses of the perfect crystal, for its lattice, in the DFT code (3 atoms): 19 s on 16 vCPUs (AMD EPYC).", "RPBE single point, with a search for lower electronic states, in the DFT code, 2 runs (81 atoms): 165 to 194 s each on 8 vCPUs (AMD EPYC).", "r²SCAN relaxation (432 atoms): 15 s on one H100.", "r²SCAN single point, with a search for lower electronic states, in the DFT code, 2 runs (432 atoms): 69 to 104 s each on one H100.", "PBEsol single point, with a search for lower electronic states, in the DFT code, 2 runs (432 atoms): 22 to 34 s each on one H100.", "RPBE single point, with a search for lower electronic states, in the DFT code, 2 runs (432 atoms): 31 to 35 s each on one H100.", "rev-vdW-DF2 single point, with a search for lower electronic states, in the DFT code, 2 runs (432 atoms): 28 to 34 s each on one H100."]}